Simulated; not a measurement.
{"formula": "CuF2", "space_group": "P2_1/c", "property": "relaxed structure and formation energy", "method": {"name": "r²SCAN", "program": "dft", "known_error": "On oxides and halides in our tests, it missed measured formation enthalpies by 0.07 eV per atom and volumes by 1% on average. Its competing phases and elements may have used any of our builds. Put on one zero, their energies agreed within 0.13 meV per atom in nine of ten, but about one magnetic run in fifty ended in another state."}, "notes": ["A learned potential took the relaxation's first steps, and DFT finished it. No distortion of lower symmetry was looked for, except any that an order of spins or orbitals brings, so the crystal may be unstable against one.", "The hull is built from a list of measured and predicted phases of these elements, in the same method. Most of those were relaxed by a learned potential and then loosely by DFT, which in a few left the potential's cell as it was.", "In our tests the cohesive energies of 22 transition metals missed by 0.4 eV per atom on average, and a compound carries its elements' errors in proportion.", "The formation energy is relative to fcc Cu and F₂ molecules.", "Its gap is called direct or indirect in the zone of the magnetic cell, which is twice as large as the crystal's primitive cell and folds its bands.", "r²SCAN can choose the wrong magnetic order, or give one to a crystal that really has none."], "caution": "Some of these results are doubtful; see the notes after them.", "structure": {"cell": {"a": 3.331, "b": 4.528, "c": 5.304, "beta": 120.6}, "sites": [["Cu", "2a", 0, 0, 0], ["F", "4e", 0.2486, 0.2, 0.791]], "relaxed_in": "r²SCAN", "before_relaxation": {"source": "a calculated one from the Open Quantum Materials Database", "space_group": "P4_2/mnm", "cell": {"a": 4.576, "c": 3.094}, "sites": [["Cu", "2a", 0, 0, 0], ["F", "4f", 0.2972, 0.2972, 0]]}}, "values": {"formation_energy_eV_per_atom": -1.833, "energy_above_hull_meV_per_atom": 0, "cohesive_energy_eV_per_atom": 3.72, "band_gap_eV": 1.37, "gap_is_direct": false, "least_direct_gap_eV": 1.56, "density_g_per_cm3": 4.9, "volume_Å3_per_atom": 11.48, "magnetic_order": "antiferromagnetic", "kind_of_order_is_decided_in_this_method": true, "net_moment_μB_per_formula_unit": 0.0, "dimensions_of_bonding": 3, "is_polar": false, "nearest_neighbours_Å": {"Cu–F": 1.9}, "neighbours": {"Cu": "6 F (2 at 1.90, 2 at 1.92 and 2 at 2.34 Å) [CuF₆ octahedron, uneven bonds, angles 78 to 102°]", "F": "3 Cu (1 at 1.90, 1 at 1.92 and 1 at 2.34 Å, the nearest two 132° apart)"}, "shortest_distances_of_other_pairs_Å": {"Cu–Cu": 3.33}, "lowest_mixture_of_other_formulas": [{"formula": "Cu2F5", "space_group": "P-1", "share_of_atoms": 0.583, "formation_energy_eV_per_atom": -1.718, "structure_is_by_analogy": true}, {"formula": "Cu2F3", "space_group": "C2/c", "share_of_atoms": 0.417, "formation_energy_eV_per_atom": -1.536, "structure_is_by_analogy": true}], "energy_above_that_mixture_meV_per_atom": -191}, "measured": ["Measured at an unlisted temperature: a = 3.309 Å, b = 4.569 Å, c = 5.362 Å and β = 121.11° (Fischer et al., Journal of Physics and Chemistry of Solids 35, 1683, 1974; COD 1533167). The relaxed volume is 0.8% smaller. In the measured cell, the relaxed fractional coordinates put every atom within 0.03 Å of its measured place.", "The measured enthalpy of formation is −1.865 eV per atom, at 298.15 K, by solution calorimetry, taken here to be of the form with space group P2_1/c (Beyer, Bureau of Mines Report of Investigations 8329, 1978).", "The measured magnetic order is antiferromagnetic, at 1.9 K, by neutron diffraction, on a powder (Chatterji and Hansen, arXiv:1106.1349, 2011).", "The measured ordered moment of its Cu atoms is 0.75 μB, at 1.9 K, by neutron diffraction, on a powder (Chatterji and Hansen, arXiv:1106.1349, 2011).", "The measured Néel temperature is 72 ± 9 K, by neutron diffraction, on a powder (Chatterji and Hansen, arXiv:1106.1349, 2011).", "The measured heat capacity is 21.83 J/(K·mol of atoms), at 298.15 K, by low-temperature calorimetry (Boo and Stout, The Journal of Chemical Physics, 1979).", "The measured standard entropy is 25.81 J/(K·mol of atoms), at 298.15 K, by low-temperature calorimetry (Boo and Stout, The Journal of Chemical Physics, 1979).", "A measured enthalpy of formation is usually for about 298 K, and from the elements in their standard states. It includes zero-point motion and the heat that the compound and its elements take up from 0 K, which a calculated formation energy leaves out.", "A real order can be non-collinear, or repeat over a longer distance than any of the few arrangements that are calculated.", "An ordered moment that is measured by neutrons includes the orbital part, and in an antiferromagnet is lowered by zero-point fluctuations of the spins, while a calculated one is the spin within a sphere.", "Measured: cohesive energy 3.55 eV per atom (heats of formation).", "Measured: density 4.85 g/cm³.", "Measured: formation enthalpy -542.7 kJ/mol (298 K).", "Measured: formation enthalpy -544 kJ/mol, or -1.88 eV/atom (298 K, thermochemical tables).", "Measured: formation enthalpy -128 kcal/mol (298 K).", "Measured: volume 11.57 Å³/atom (diffraction).", "Measured: volume 11.45 Å³/atom (diffraction)."], "notes_on_the_results": {"notes": ["The crystal's relaxation began in space group P4_2/mnm with 6 atoms in the primitive cell, and didn't keep that symmetry.", "Through its 6 F, Cu shares edges with 2 Cu, and corners with 8 Cu (Cu–F–Cu 125 to 132°).", "The strongest bonds, judged by their lengths, form a three-dimensional network, which would be layers without the Cu–F bonds of 2.34 Å or more.", "Only estimates put some other structures of this formula higher, so one may still be lower. They rest partly on a stored DFT result in the DFT code's r²SCAN, and partly on a structure that a learned potential relaxed, and DFT didn't. The nearest are in space groups Pbca and P4/mmm, and are estimated to lie about 15 and 195 meV per atom higher.", "The relaxed crystal is itself among the listed phases, one from the Materials Project, and the Materials Project or the COD lists a sample in its space group.", "Without a U, the gap in r²SCAN of a compound with moments on an open d shell can be several times too narrow."]}, "run_times": {"relaxation_and_ground_state": ["The learned potential PET-MAD, first guess at the structure, which DFT may not use (6 atoms): 13 s on 4 vCPUs (AMD EPYC).", "r²SCAN single point, 16 runs: from 6 s (6 atoms, 384 k-points, light settings) to 18 s (12 atoms, 192 k-points, spin-polarised, light settings) on 4 vCPUs (AMD EPYC), summing to 2.9 min.", "r²SCAN single point, 6 runs (12 atoms, spin-polarised): from 6 s (192 k-points, light settings) to 15 s (720 k-points) on 16 vCPUs (AMD EPYC), summing to 59 s.", "r²SCAN relaxation, 3 runs (6 atoms, spin-polarised): from 10 s (300 k-points, 2 steps) to 15 s (512 k-points, 6 steps) on 4 vCPUs (AMD EPYC), summing to 38 s.", "r²SCAN relaxation, 3 runs (12 atoms, spin-polarised): from 15 s (150 k-points, 7 steps) to 62 s (720 k-points, 6 steps) on 16 vCPUs (AMD EPYC), summing to 2.0 min.", "r²SCAN single point with band energies, 2 runs (12 atoms, 720 k-points, spin-polarised): 15 s (bands at 15 k-points) and 22 s (bands at 153 k-points) on 16 vCPUs (AMD EPYC).", "Together these used 72 vCPU-minutes."]}}